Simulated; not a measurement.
{"property": "XPS core-level shifts at a defect", "host": "wurtzite GaN", "formula": "GaN", "space_group": "P6_3mc", "defect": "Al on a site of Ga next to Sc on a site of Ga", "symbol": "Al_Ga–Sc_Ga(0)", "charge": 0, "series": ["Core-level shifts of Al in wurtzite GaN", "Core-level shifts of Sc in wurtzite GaN", "Core-level shifts of the host's atoms around a guest on a site of Ga next to Sc on a site of Ga in wurtzite GaN"], "method": "Every value is calculated by DFT, and not measured, in the plane-wave PAW program VASP 6.6.1. The cell has 156 sites, on a lattice from r²SCAN in our DFT code, with one mean-value k-point, a cutoff of 410 eV, a finer grid for the density than usual and the PAW files Al_GW, Ga_d_GW, N and Sc_sv. The start is the lowest state of this charge in an earlier search of many sites, shapes and spins, in r²SCAN and HSE06. Its relaxation is in the meta-GGA r²SCAN, as a closed shell. That state's bonds, charges and core levels are used to choose at most three atoms, within 5.5 Å of the defect. On that structure, r²SCAN, the screened hybrid HSE06 and the GGA PBEsol give each one's binding energy as the difference of two total energies (ΔSCF), without and with a whole core hole. Its electron leaves the cell, the valence electrons relax, and the atoms and the other core electrons are held. The hole has no spin, and there is no spin–orbit coupling. Such an energy holds a constant of the PAW file, so only its shift is given, from a reference in the same supercell. Our own code aligns each cell with the perfect one by its far atoms' core levels, and takes out the potential of a charged defect's images, as Kumagai and Oba's point charges (Phys. Rev. B 89, 195205) in the crystal's calculated static permittivity. Bader charges are from critic2, with the smooth valence density summed in the whole density's basins, so they can differ from all-electron ones. The warm-ups start from neutral atoms' density, which in a charged cell draws a harmless warning from VASP's mixer (BRMIX).", "definitions": "A positive shift is to a higher binding energy. It's that between two peaks of one sample, with one Fermi level, in the limit of few defects. A defect that moves the Fermi level also moves all the peaks together, which isn't counted. A charged defect's own potential is counted, with no screening by free carriers or by a nearby defect of the other sign. The initial-state part is from the Kohn–Sham core level in the ground state, and the screening part is the rest, which is negative where the electrons screen the hole better than at the reference. The final state is the one that an SCF with a closed shell reached, and there are no satellites, widths or intensities. Few atoms lie beside a dilute defect, so a shift doesn't show that its peak could be seen. A small v is a vacancy.", "lab_check": "This method missed its lab check, whose mark was a mean miss of 25%. On 36 shifts of a host's atom with one or two known bonds changed, r²SCAN's mean miss was 0.63 eV, or 56% of the measured shifts' mean size (59% in HSE06 and 52% in PBEsol). Of the 34 that were measured at 0.3 eV or more, it gave 33 the right sign and 1 almost no shift, but it gave the smaller shift of Si–H in silicon the wrong sign. All are lines of O, C, Si, Ge or As, so no metal's line was checked, and none was measured at a lone defect in a bulk crystal. They are of the same bond at a surface, at an interface or in a film, where its strain, screening and charge differ. Our shift was too large in 13 of the 14 where our defect was charged (mostly O–H), and too small in 15 of the 22 where it was neutral. On 6 shifts between two forms of a guest, mostly in heavily doped or implanted samples, r²SCAN's mean miss was 2.55 eV (89%), with every sign right. Most of that miss is from two shifts in SiO₂ between forms of opposite charge, which it made about 2.5 times too large.", "known_error": "In our tests in r²SCAN, a cell about twice as large moved 35 shifts at 16 charged defects by a mean 0.02 eV (1.5% of their mean size) and at most 0.08, and 12 shifts at 6 neutral ones by a mean 0.04 eV (6%) and at most 0.15, at a deep defect in silicon. A cutoff of 600 eV with harder PAW files for the light elements moved 20 shifts by a mean 0.01 eV (0.7%). Like atoms' core levels in the perfect cells differ by up to 0.04 eV, and mostly by under 0.01, so a shift of under 0.1 eV means little. Searching 61 defects again, with three times the random moves, found a lower state at 7 of their 183 stable charges (4%).", "notes": ["In our tests on a few gas molecules, the frozen core of this PAW file for Al put two Al 2p shifts a mean 0.15 eV (12%) off all-electron ΔSCF's in PySCF."], "lines": [{"line": "Al 2p", "atom": "Al1", "which": "the defect's own Al", "neighbours_in_r²SCAN": "4 N at 1.88 to 1.91 Å", "Bader_charge_in_r²SCAN_e": 2.41, "against": "the line of Al_Ga(0) in the same crystal", "shift_eV": {"r²SCAN": -0.06, "HSE06": -0.05, "PBEsol": -0.06}, "agreement_between_methods": "The three methods agree that it's within 0.1 eV of zero. They span 0.01 eV.", "parts_in_r²SCAN_eV": {"initial_state": -0.05, "screening": -0.01}, "alignment_and_images_included_in_r²SCAN_eV": 0.01, "reference_sites_in_r²SCAN": [{"neighbours": "4 N at 1.89 to 1.90 Å", "Bader_charge_e": 2.41}]}, {"line": "Sc 2p", "atom": "Sc2", "which": "the defect's own Sc", "neighbours_in_r²SCAN": "4 N at 2.06 to 2.07 Å", "Bader_charge_in_r²SCAN_e": 1.87, "against": "the line of Sc_Ga(0) in the same crystal", "shift_eV": {"r²SCAN": 0.03, "HSE06": 0.03, "PBEsol": 0.03}, "agreement_between_methods": "The three methods agree that it's within 0.1 eV of zero. They span 0.00 eV.", "parts_in_r²SCAN_eV": {"initial_state": 0.03, "screening": 0.0}, "alignment_and_images_included_in_r²SCAN_eV": 0.0, "reference_sites_in_r²SCAN": [{"neighbours": "4 N at 2.06 to 2.07 Å", "Bader_charge_e": 1.87}]}, {"line": "N 1s", "atom": "N3", "which": "the N whose bonds the defect changes most, or one of several such, which is on or near a site of its own, 1.9 Å from the nearest part of the defect", "neighbours_in_r²SCAN": "1 Al at 1.88 Å, 2 Ga at 1.94 Å and 1 Sc at 2.07 Å", "Bader_charge_in_r²SCAN_e": -1.86, "against": "the line of N in the perfect crystal", "shift_eV": {"r²SCAN": -0.49, "HSE06": -0.49, "PBEsol": -0.5}, "agreement_between_methods": "The three methods agree on the sign. They span 0.01 eV, or 2% of their mean size.", "parts_in_r²SCAN_eV": {"initial_state": -0.66, "screening": 0.17}, "alignment_and_images_included_in_r²SCAN_eV": 0.0, "reference_sites_in_r²SCAN": [{"neighbours": "4 Ga at 1.95 Å", "Bader_charge_e": -1.61}]}], "structure_in_r²SCAN": {"shape": "One Al lies on a 4-fold site of Ga, with 4 N at 1.88 to 1.91 Å. One Sc lies on a 4-fold site of Ga, with 4 N at 2.06 to 2.07 Å. Those two atoms are 3.17 Å apart.", "largest_force_eV_per_Å": 0.03, "triplet_above_the_closed_shell_at_this_structure_and_k_point_eV": 3.19, "nearest_and_most_shifted_atoms": {"columns": "atom, x, y and z (Å from the defect's middle), Bader charge (e), and initial-state shift (eV; Al 2p, Ga 2p, N 1s and Sc 2p) from its own site in the perfect crystal, or for one of the defect's own atoms from its reference", "rows": ["Al1 0.000 -0.932 -1.281 +2.41 -0.05", "Sc2 0.000 0.932 1.282 +1.87 +0.03", "N3 0.000 -1.017 0.596 -1.86 -0.66", "N4 -1.559 -1.798 -1.892 -1.81 -0.21", "N5 1.559 -1.799 -1.893 -1.81 -0.20", "N6 0.001 0.890 -1.843 -1.82 -0.06", "N7 -1.694 1.920 0.660 -1.67 -0.45", "N8 1.694 1.919 0.659 -1.67 -0.45", "N9 0.000 0.941 3.356 -1.67 -0.39", "Ga10 -1.591 -1.812 -3.848 +1.61 +0.01", "Ga11 -1.589 -3.647 -1.259 +1.61 +0.02", "Ga12 1.592 -1.815 -3.849 +1.61 +0.01", "Ga13 1.590 -3.649 -1.260 +1.61 +0.02", "Ga14 0.000 0.937 -3.824 +1.61 +0.09", "Ga15 -1.614 1.867 -1.276 +1.61 +0.02", "Ga16 1.615 1.868 -1.277 +1.61 +0.02"]}, "references": {"Al_Ga(0)": "One Al lies on a 4-fold site of Ga, with 4 N at 1.89 to 1.90 Å.", "Sc_Ga(0)": "One Sc lies on a 4-fold site of Ga, with 4 N at 2.06 to 2.07 Å."}, "primitive_cell_Å": ["3.1839 0.0000 0.0000", "-1.5920 2.7574 0.0000", "0.0000 0.0000 5.1846"], "supercell_matrix": [[3, -1, 1], [-2, -3, 2], [1, -2, -2]], "nearest_image_Å": 12.6}, "run_times": ["r²SCAN relaxation in VASP, with core levels and a triplet's single point, 3 runs (156 atoms): 599 to 1,264 s each on 16 vCPUs (AMD EPYC, Intel Xeon).", "r²SCAN relaxation of the perfect cell in VASP, with core levels (156 atoms): 701 s on 16 vCPUs (AMD EPYC).", "r²SCAN single point in VASP, and its Bader charges in critic2, 4 runs (156 atoms): 527 to 792 s each on 16 vCPUs (AMD EPYC, Intel Xeon).", "r²SCAN single points without a core hole and with each, in VASP, from a semilocal warm-up, 4 runs (156 atoms): 733 to 3,270 s each on 16 vCPUs (AMD EPYC, Intel Xeon).", "HSE06 single point without a core hole, in VASP, from a semilocal warm-up, 4 runs (156 atoms): 2,120 to 3,052 s each on 16 vCPUs (AMD EPYC).", "HSE06 single point with a core hole, in VASP, from a semilocal warm-up, 6 runs (156 atoms): 1,786 to 3,535 s each on 16 vCPUs (AMD EPYC, Intel Xeon).", "PBEsol single points without a core hole and with each, in VASP, from a semilocal warm-up, 4 runs (156 atoms): 486 to 1,558 s each on 16 vCPUs (AMD EPYC, Intel Xeon).", "PBEsol single point without a core hole, in VASP, from a semilocal warm-up (156 atoms): 181 s on 16 vCPUs (Intel Xeon)."]}